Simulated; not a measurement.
{"formula": "Ba3As2O6", "space_group": "P-1", "property": "band gap under pressure", "method": {"name": "r²SCAN, from cells of slightly less and more volume with the shape and atoms relaxed, at 0 K", "program": "dft", "known_error": "In our tests of r²SCAN on nine mostly stiff crystals without moments, the gap's dE/d ln V was on average 1.0 eV from the measured one and its dE/dP 7 meV per GPa, though a soft crystal's error per GPa can be many times that."}, "notes": ["The remaining notes are on the crystal's structure and ground state.", "The gap in r²SCAN is typically 20 to 30% too narrow, by our tests."], "caution": "Some of these results are doubtful; see the notes after them.", "values": {"gap_slope_with_pressure_meV_per_GPa": -18.1, "gap_slope_with_log_volume_eV": 0.94, "least_direct_gap_slope_with_log_volume_eV": 0.83, "hydrostatic_bulk_modulus_GPa": 51.7}, "structure": {"cell": {"a": 5.894, "b": 9.458, "c": 12.13, "alpha": 104.24, "beta": 90.29, "gamma": 107.35}, "sites": [["Ba", "1a", 0, 0, 0], ["Ba", "2i", 0.1362, 0.2803, 0.7954], ["Ba", "2i", 0.2296, 0.3894, 0.2065], ["Ba", "2i", 0.3932, 0.7867, 0.4595], ["Ba", "2i", 0.4888, 0.9705, 0.8018], ["As", "2i", 0.0387, 0.0838, 0.3677], ["As", "2i", 0.2394, 0.5003, 0.5978], ["As", "2i", 0.3231, 0.6663, 0.9966], ["O", "2i", 0.0148, 0.5651, 0.3288], ["O", "2i", 0.0338, 0.0842, 0.2195], ["O", "2i", 0.0851, 0.7451, 1.0012], ["O", "2i", 0.2111, 0.9576, 0.3575], ["O", "2i", 0.2559, 0.0374, 0.6384], ["O", "2i", 0.373, 0.6777, 0.1415], ["O", "2i", 0.3673, 0.6942, 0.6757], ["O", "2i", 0.4212, 0.414, 0.6571], ["O", "2i", 0.4363, 0.1752, 0.0189]], "relaxed_in": "r²SCAN", "starting_structure": "a guess, made by putting other elements into another crystal's structure, and relaxing or resizing it with learned potentials"}, "ground_state": {"method": "r²SCAN", "program": "dft", "energy_above_hull_meV_per_atom": 0, "band_gap_eV": 3.82, "magnetic_order": "none"}, "notes_on_the_results": {"notes": ["With 2% less and more volume (steps of 0.02 in ln V), and the shape and atoms relaxed, the pressure changes by +1.10 and −0.97 GPa, which is a bulk modulus of 51.7 GPa. Each 1% of volume changes a by 0.27%, b by 0.31% and c by 0.37%, and the angles too.", "The r²SCAN gap changes by −20 meV when squeezed and by +18 meV when stretched, so dE/d ln V is 0.94 eV and dE/dP is −18.1 meV per GPa.", "The least direct gap changes by −18 meV when squeezed and by +16 meV when stretched, so its dE/d ln V is 0.83 eV and its dE/dP is −16.1 meV per GPa.", "A slope of under 1 eV in the volume is within the method's error, so even its sign is unsure."]}, "run_times": {"this_property": ["r²SCAN relaxation in a fixed cell, 11 runs (33 atoms, 80 k-points): from 66 s (4 steps) to 1.9 min (6 steps) on 16 vCPUs (AMD EPYC), summing to 16 min.", "r²SCAN single point with band energies, 3 runs (33 atoms, 16 k-points, bands at 47 k-points): 19 to 23 s each on 16 vCPUs (AMD EPYC), summing to 65 s.", "Together these used 4.5 vCPU-hours."]}}